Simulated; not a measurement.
{"formula": "Y3Ir2In4", "space_group": "P-6", "property": "Mössbauer parameters", "of": {"nucleus": "193Ir"}, "method": {"name": "r²SCAN", "program": "dft", "known_error": "These runs use's own PAW data, which differ from the ground state's."}, "notes": ["Spin–orbit coupling is left out, which can move the gradients at and beside Ir and In. In our tests it moved some heavy elements' by next to nothing, and Bi's in Bi₂Se₃ by over half."], "values": {"sites": {"Ir1": {"isomer_shift_mm_per_s": 0.16, "quadrupole_splitting_mm_per_s": 2.77, "Vzz_1e21_V_per_m2": 17.9, "asymmetry": 0, "Vzz_axis": "along c"}, "Ir2": {"isomer_shift_mm_per_s": 1.35, "quadrupole_splitting_mm_per_s": 6.54, "Vzz_1e21_V_per_m2": 42.4, "asymmetry": 0, "Vzz_axis": "along c"}}, "mean_isomer_shift_mm_per_s": 0.75}, "structure": {"cell": {"a": 7.765, "c": 3.887}, "sites": [["Y", "3j", 0.0321, 0.4133, 0], ["Ir", "1a", 0, 0, 0], ["Ir", "1d", "1/3", "2/3", 0.5], ["In", "1f", "2/3", "1/3", 0.5], ["In", "3k", 0.0019, 0.7471, 0.5]], "relaxed_in": "r²SCAN", "starting_structure": "a guess, made by putting other elements into another crystal's structure, and relaxing or resizing it with learned potentials"}, "ground_state": {"method": "r²SCAN", "program": "dft", "energy_above_hull_meV_per_atom": 0, "magnetic_order": "none"}, "notes_on_the_results": {"notes": ["The parameters are for atoms at rest. Velocities are for the γ ray of 73 keV. The splitting has the sign of eQVzz, for the ground level's tabulated quadrupole moment Q of +751 mb (Stone, IAEA, INDC(NDS)-0833, 2021). A site's number counts its element's sites in the structure's order.", "By Löwdin's projections in the DFT code, Ir1's d orbitals hold 8.21 electrons, and dxy + dx²−y² − (dxz + dyz)/2 − dz² is +0.06, with z along the axis of Vzz; Ir2's d orbitals hold 8.15 electrons, and dxy + dx²−y² − (dxz + dyz)/2 − dz² is 0.00, with z along the axis of Vzz. These counts move charge from anions to cations, so they compare only between sites with like neighbours, and to about 0.03 electron. A positive imbalance makes Vzz more positive, but uneven p orbitals, which aren't counted, often outweigh it.", "The isomer shift is against Ir metal, from the density at the nucleus by a straight line that is fitted to the measured shifts of 7 sites. So few sites make the known error itself unsure, and five of them are complex ions, which we calculated in salts of our own choice."]}, "run_times": {"this_property": ["r²SCAN single point with electric field gradients (9 atoms, 2,268 k-points): 1.9 min on 4 vCPUs (Intel Xeon).", "r²SCAN single point with electric field gradients on a coarser k-mesh as a check (9 atoms, 1,024 k-points): 78 s on 4 vCPUs (Intel Xeon).", "r²SCAN single point (9 atoms, 637 k-points): 40 s on 4 vCPUs (AMD EPYC).", "Together these used 15 vCPU-minutes."]}}